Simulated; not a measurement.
{"series": "Guests making the same hops into vacancies of amorphous Mo₂C, in which only the guest changes", "guest": "Y", "host": "amorphous Mo₂C", "what": "One Y atom on a site of Mo, hopping into a vacancy of that site's element beside it. A real glass needn't diffuse by vacancies, which can close up, above all when it's warm.", "method": "Plane-wave PAW DFT in our DFT code, in neutral cells at the host's own lattice, with a Gaussian smearing of 0.1 eV and no vibrational terms. r²SCAN relaxed the atoms to about 0.025 eV/Å, and ran climbing-image elastic bands to 0.06, at the one k-point (¼, ¼, ¼) and without the program's default test that a top has only one unstable direction. Its energies are single points with a search for lower electronic states, on a shifted 2×2×2 mesh, with a smooth cutoff centred on 510 eV, and are extrapolated to no smearing. PBEsol and RPBE have the same structures, scaled to the host's volume in that functional, with no relaxation or search of their own, so a very low barrier can come out negative. They start from r²SCAN's state, or for a foreign guest from V to Ni afresh, with a moment on it.", "search": "The learned potential PET-MAD-S 1.6 tried 24 random vacancies, each with up to three of its nearest like atoms. 24 stayed open at both ends of a hop with a barrier, and each took its easiest such hop. r²SCAN ran 12 of them for the host's own atom, and these are among those that it confirmed. So they aren't a fair sample of all its sites, and probably favour that atom over a guest. A guest starts from that atom's band. The potential also relaxed three bowed paths for it, and r²SCAN ran the lowest that went another way, if that was about as low. Other neighbours' hops, and the vacancy's way back round the guest, weren't tried.", "definitions": "The substitution energy is that of exchanging a host atom for the guest, with both elements as reservoirs. It and the binding count from any lower state to which the host relaxed once its atom was put back (host_settled_by_eV). A vacancy's formation energy is against its own element too. The binding is positive where the guest makes the vacancy cheaper to form. The barrier is the path's top over its start. The activation over the host's own atom is the guest's barrier, less that atom's on the same hop and less the binding. An element's reference is its crystal, relaxed in each functional: hexagonal close-packed Y (μB an atom: 0.7 in r²SCAN, though the real metal is no magnet); body-centred cubic Mo. A rate is (kT/h) exp(−barrier/kT), with that prefactor assumed, for a guest that is already at the start. It ignores the hop back, and so is no rate of diffusion. Neighbours lie within 0.45 Å of the sum of the two covalent radii. Charges and volumes are Bader's, and are null where the program warned of unstable basins at or beside the guest, and for Be, whose charges proved erratic. Moments are Hirshfeld's, and in a host that is otherwise no magnet a small one on the cell alone may be an artefact. atoms_near lists those within 3.6 Å of the guest, by their x, y and z from it in Å. band is at the one k-point, and gives each image's distance of the guest from its start in Å, and its energy in eV. Of the other bands, an unfinished one was usually stopped as too high, so its top is no saddle, and one to no well ends under 0.05 eV below its top. band's_warnings are the program's own codes. estimated_change_at_a_relaxed_volume_eV comes from the pressures and the bulk modulus, and isn't included in any value.", "lab_check": "This sort of host hasn't been checked. In metallic glasses, changes between guests in the main method's mean activation over the host's own atom missed those in measured activation energies of diffusion by 105% of their size.", "known_errors": "Sites differ, and one guest's barriers in one host scatter by a median 60% of their mean. A missed path leaves a barrier too high. Twice as many bowed paths from another seed moved 48 barriers by a mean of 0.000 eV (0.0% of their mean size). Going from the one k-point to the mesh moved 1309 barriers of voids and vacancies by a mean of 0.05 eV (5% of their mean size), and a 3×3×3 mesh then moved 16 voids' barriers by a mean of 0.02 eV (1% of their mean size). VASP's r²SCAN, on the same structures, differed from 23 barriers by a mean of 0.005 eV (0.5% of their mean size). The test of a top's order left 13 voids' barriers unchanged, 12 of them in metallic glasses. Three more, in trial cells of nitrides, gave no comparison, as the repeat found a lower start. No larger cell was tried.", "the_host": {"cells": "3 periodic cells with no surface, chosen from four or five for a low energy and no strong Bragg peak, though so small a cell can be partly ordered or demixed. Learned potentials quenched them from the melt (NEP89, under 1 GPa, at about 40 and 200 K/ps). The learned PET-MAD-S 1.6 annealed each briefly and kept whichever of 470 or more local disturbances, swaps of unlike atoms among them, lowered it, and r²SCAN relaxed it to about zero stress. Such a glass can still settle further, and a deposited film can be more porous, less pure or crystalline.", "atoms_in_a_cell": {"C": 36, "Mo": 72}, "in_r²SCAN_without_spin": {"density_g_cm3": 9.02, "one_cell's_rough_bulk_modulus_GPa": 280, "states_at_the_Fermi_level_per_eV_and_atom": 0.53, "mean_Bader_charges_e": {"C": -1.48, "Mo": 0.74}}}, "over_the_hops": {"on_Mo_sites": {"substitution_energy_eV": {"count": 4, "mean": {"r²SCAN": 0.83, "PBEsol": 0.86, "RPBE": 0.94}, "r²SCAN's_range": [0.2, 1.45], "r²SCAN's_standard_error": 0.27, "methods'_agreement_beyond_0.05_eV": {"on_each_member's_sign": {"agree": 4, "disagree": 0}, "on_each_pair's_order": {"agree": 6, "disagree": 0}}}, "binding_to_the_vacancy_eV": {"count": 1, "mean": {"r²SCAN": 0.86, "PBEsol": 0.88, "RPBE": 0.88}, "methods'_agreement_beyond_0.05_eV": {"on_each_member's_sign": {"agree": 1, "disagree": 0}}}, "barrier_eV": {"count": 1, "mean": {"r²SCAN": 0.56, "PBEsol": 0.57, "RPBE": 0.53}, "methods'_agreement_beyond_0.05_eV": {"on_each_member's_sign": {"agree": 1, "disagree": 0}}}, "activation_over_the_host's_own_atom_eV": {"count": 1, "mean": {"r²SCAN": -1.05, "PBEsol": -1.02, "RPBE": -0.96}, "methods'_agreement_beyond_0.05_eV": {"on_each_member's_sign": {"agree": 1, "disagree": 0}}}}}, "hops": [{"hop": 1, "cell": 1, "between_sites_of": "Mo", "no_barrier": "From both sites the guest relaxed to within 1 Å of one place, so it makes no hop between them.", "no_binding": "The guest's places with and without the vacancy are 2.0 Å apart, so the difference between two sites would count as binding.", "doubts": ["At the start, the guest lies over 1 Å from its place in the hop of the host's own atom."], "substitution_energy_eV": {"r²SCAN": 1.45, "PBEsol": 1.36, "RPBE": 1.45}, "barrier_of_the_host's_own_atom_eV": {"r²SCAN": 0.32, "PBEsol": 0.25, "RPBE": 0.34}, "vacancy's_formation_energy_with_no_guest_eV": {"r²SCAN": 1.56, "PBEsol": 1.97, "RPBE": 1.5}, "in_r²SCAN": {"with_no_vacancy": {"distance_from_the_site_Å": 0.1, "neighbours": {"C": {"count": 2, "shortest_Å": 2.45, "mean_Å": 2.47}, "Mo": {"count": 11, "shortest_Å": 2.72, "mean_Å": 3.03}}, "charge_e": 1.29, "volume_Å³": 13.3, "moment_μB": 0.0}, "at_the_start": {"neighbours": {"C": {"count": 4, "shortest_Å": 2.35, "mean_Å": 2.55}, "Mo": {"count": 15, "shortest_Å": 2.8, "mean_Å": 3.32}}, "charge_e": 1.68, "volume_Å³": 13.7, "moment_μB": 0.0, "atoms_near": "C 2.07 -0.18 1.10; C -0.37 1.75 -1.64; C -1.78 1.54 1.16; Mo -1.52 -2.00 1.25; C -1.11 -2.42 -0.91; Mo 1.17 0.66 -2.73; Mo 0.89 2.99 -0.60; Mo -1.87 0.74 -2.51; Mo -0.43 -1.62 -2.79; Mo 3.05 0.98 -0.65; C -0.15 -1.58 2.88; Mo -1.66 0.28 2.83; Mo 1.17 0.09 3.12; Mo 1.65 -2.34 1.77; Mo -3.34 0.27 0.58; Mo -1.92 2.78 -0.47; Mo 2.30 1.93 1.62; Mo -0.38 2.71 2.10"}}}, {"hop": 2, "cell": 1, "between_sites_of": "Mo", "no_barrier": "From both sites the guest relaxed to within 1 Å of one place, so it makes no hop between them.", "no_binding": "The guest's places with and without the vacancy are 2.5 Å apart, so the difference between two sites would count as binding.", "doubts": ["At the start, the guest lies over 1 Å from its place in the hop of the host's own atom."], "substitution_energy_eV": {"r²SCAN": 0.59, "PBEsol": 0.72, "RPBE": 0.78}, "barrier_of_the_host's_own_atom_eV": {"r²SCAN": 1.57, "PBEsol": 1.57, "RPBE": 1.57}, "vacancy's_formation_energy_with_no_guest_eV": {"r²SCAN": 2.3, "PBEsol": 2.8, "RPBE": 2.22}, "in_r²SCAN": {"with_no_vacancy": {"distance_from_the_site_Å": 0.2, "neighbours": {"C": {"count": 5, "shortest_Å": 2.34, "mean_Å": 2.56}, "Mo": {"count": 12, "shortest_Å": 2.83, "mean_Å": 3.05}}, "charge_e": 1.51, "volume_Å³": 12.2, "moment_μB": 0.0}, "at_the_start": {"neighbours": {"C": {"count": 4, "shortest_Å": 2.38, "mean_Å": 2.47}, "Mo": {"count": 12, "shortest_Å": 3.01, "mean_Å": 3.22}}, "charge_e": 1.7, "volume_Å³": 13.6, "moment_μB": 0.0, "atoms_near": "C -1.97 -0.12 1.34; C 2.17 0.98 0.62; C -0.74 0.60 -2.31; C -0.78 -2.31 -0.66; Mo -2.64 -1.44 -0.04; Mo 1.18 1.43 2.39; Mo -0.94 -1.48 -2.53; Mo -2.53 1.17 -1.39; Mo 1.47 -2.66 -0.72; Mo 2.65 -0.88 1.49; Mo 1.62 2.85 -0.13; Mo -1.17 2.93 0.93; Mo 3.04 0.59 -1.24; Mo 1.14 0.00 -3.19; Mo -0.33 2.66 -2.07; Mo -1.39 0.67 3.08"}}}, {"hop": 3, "cell": 2, "between_sites_of": "Mo", "no_barrier": "From both sites the guest relaxed to within 1 Å of one place, so it makes no hop between them.", "no_binding": "The guest's places with and without the vacancy are 2.4 Å apart, so the difference between two sites would count as binding.", "doubts": ["At the start, the guest lies over 1 Å from its place in the hop of the host's own atom."], "substitution_energy_eV": {"r²SCAN": 0.2, "PBEsol": 0.28, "RPBE": 0.36}, "barrier_of_the_host's_own_atom_eV": {"r²SCAN": 0.85, "PBEsol": 0.68, "RPBE": 0.78}, "vacancy's_formation_energy_with_no_guest_eV": {"r²SCAN": 2.46, "PBEsol": 2.88, "RPBE": 2.36}, "in_r²SCAN": {"with_no_vacancy": {"distance_from_the_site_Å": 0.3, "neighbours": {"C": {"count": 4, "shortest_Å": 2.36, "mean_Å": 2.63}, "Mo": {"count": 12, "shortest_Å": 2.75, "mean_Å": 3.08}}, "charge_e": 1.47, "volume_Å³": 12.9, "moment_μB": 0.0}, "at_the_start": {"neighbours": {"C": {"count": 3, "shortest_Å": 2.4, "mean_Å": 2.42}, "Mo": {"count": 12, "shortest_Å": 2.84, "mean_Å": 3.18}}, "charge_e": 1.64, "volume_Å³": 13.8, "moment_μB": 0.0, "atoms_near": "C 0.40 -2.17 -0.96; C -0.93 0.33 -2.20; C -2.29 0.84 0.17; Mo -1.34 2.24 -1.12; Mo 0.99 -2.53 1.10; Mo -1.66 1.54 2.00; Mo 2.83 -0.27 1.07; Mo 2.25 -1.35 -1.63; C 0.84 2.58 -1.54; Mo -0.34 -0.45 3.17; Mo 2.69 1.54 -0.95; Mo -1.52 -2.89 -0.62; Mo 0.80 1.15 -3.02; Mo -0.14 -1.52 -2.98; Mo -3.05 -1.07 0.86; Mo -3.03 0.06 -1.70"}}}, {"hop": 4, "cell": 3, "between_sites_of": "Mo", "barrier_eV": {"r²SCAN": 0.56, "PBEsol": 0.57, "RPBE": 0.53}, "end_over_start_eV": {"r²SCAN": -0.23, "PBEsol": -0.25, "RPBE": -0.21}, "substitution_energy_eV": {"r²SCAN": 1.07, "PBEsol": 1.11, "RPBE": 1.16}, "binding_to_the_vacancy_eV": {"r²SCAN": 0.86, "PBEsol": 0.88, "RPBE": 0.88}, "activation_over_the_host's_own_atom_eV": {"r²SCAN": -1.05, "PBEsol": -1.02, "RPBE": -0.96}, "barrier_of_the_host's_own_atom_eV": {"r²SCAN": 0.75, "PBEsol": 0.71, "RPBE": 0.61}, "vacancy's_formation_energy_with_no_guest_eV": {"r²SCAN": 1.33, "PBEsol": 1.71, "RPBE": 1.27}, "log10_of_the_hop's_rate_per_s": {"100 °C": {"r²SCAN": 5.3, "PBEsol": 5.2, "RPBE": 5.8, "spread": 0.6}, "400 °C": {"r²SCAN": 9.0, "PBEsol": 8.9, "RPBE": 9.2, "spread": 0.3}}, "in_r²SCAN": {"with_no_vacancy": {"distance_from_the_site_Å": 0.1, "neighbours": {"C": {"count": 3, "shortest_Å": 2.37, "mean_Å": 2.45}, "Mo": {"count": 11, "shortest_Å": 2.66, "mean_Å": 2.97}}, "charge_e": 1.36, "volume_Å³": 12.5, "moment_μB": 0.0}, "at_the_start": {"neighbours": {"C": {"count": 3, "shortest_Å": 2.35, "mean_Å": 2.45}, "Mo": {"count": 12, "shortest_Å": 2.67, "mean_Å": 3.19}}, "charge_e": 1.49, "volume_Å³": 13.5, "moment_μB": 0.0, "atoms_near": "C 1.07 2.06 -0.34; C -1.30 0.28 1.98; C 1.77 -1.14 -1.52; Mo 1.17 -2.38 0.28; Mo 2.69 0.48 -0.66; Mo -0.82 2.14 -1.69; Mo -2.82 0.16 0.51; Mo -1.29 -1.79 2.08; Mo -1.72 -0.32 -2.63; Mo -1.92 -2.50 -0.81; Mo -1.24 2.36 1.99; Mo 1.20 0.28 -3.12; Mo 0.37 -2.36 -2.39"}, "at_the_top": {"neighbours": {"C": {"count": 3, "shortest_Å": 2.25, "mean_Å": 2.56}, "Mo": {"count": 10, "shortest_Å": 2.77, "mean_Å": 3.13}}, "charge_e": 1.57, "volume_Å³": 14.2, "moment_μB": 0.0, "atoms_near": "C -1.95 0.15 1.11; C 0.51 1.90 -1.28; Mo 2.17 0.32 -1.70; Mo 0.43 -2.61 -0.90; Mo -1.88 -1.95 1.16; C 1.23 -1.30 -2.52; Mo 1.82 2.50 0.31; Mo -1.87 2.27 1.07; C 3.15 0.71 0.18; Mo 2.88 -1.41 0.54; Mo -0.98 0.39 3.08; Mo -3.26 0.05 -0.48; C -0.17 -3.17 1.06; Mo 0.70 -2.03 2.58; C 2.24 -0.70 2.49; Mo -1.29 1.90 -2.56"}, "moving_most_across_the_top": "the guest", "at_the_end": {"neighbours": {"C": {"count": 4, "shortest_Å": 2.37, "mean_Å": 2.54}, "Mo": {"count": 10, "shortest_Å": 2.83, "mean_Å": 3.05}}, "charge_e": 1.54, "volume_Å³": 13.3, "moment_μB": 0.0}, "jump_Å": 2.13, "neighbours_left_behind": 7, "other_atoms_that_moved_over_1_Å": [], "band": [[0.0, 0.0], [0.3, 0.03], [0.7, 0.29], [1.1, 0.49], [1.5, 0.25], [1.9, -0.17], [2.1, -0.3]], "moved_with_spin": false, "rise_in_the_cell's_pressure_from_start_to_top_GPa": 0.19, "estimated_change_at_a_relaxed_volume_eV": {"barrier": -0.01}}}], "run_times": ["r²SCAN relaxations and elastic bands in our DFT code, for a hop into a vacancy, 4 runs (107 atoms): 26 to 34 s each on one H200.", "searches for lower electronic states, and single points in r²SCAN, PBEsol and RPBE, in our DFT code, 5 runs (107 to 108 atoms): 27 to 96 s each on one H200.", "a search for paths on the learned potential PET-MAD-S 1.6, 4 runs (107 atoms): 53 to 690 s each on 4 vCPUs (AMD EPYC).", "r²SCAN relaxations and elastic bands in our DFT code, for a hop into a vacancy, 4 runs (107 atoms): 22 to 29 s each on one H100.", "searches for lower electronic states, and single points in r²SCAN, PBEsol and RPBE, in our DFT code, 10 runs (107 to 108 atoms): 29 to 79 s each on one H100.", "r²SCAN relaxations in our DFT code, of a guest on the host's site, 4 runs (108 atoms): 124 to 155 s each on 8 vCPUs (AMD EPYC 9755).", "r²SCAN relaxation of an element's crystal in our DFT code, 2 runs (1 to 2 atoms): 9 to 22 s each on 8 vCPUs (AMD EPYC).", "PBEsol relaxation of an element's crystal in our DFT code, 2 runs (1 to 2 atoms): 7 to 14 s each on 8 vCPUs (AMD EPYC).", "RPBE relaxation of an element's crystal in our DFT code, 2 runs (1 to 2 atoms): 6 to 13 s each on 8 vCPUs (AMD EPYC)."]}